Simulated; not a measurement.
{"property": "capture of carriers at a defect's level", "host": "crystalline InGaZnO₄, with Ga and Zn ordered in rows", "formula": "InGaZnO4", "space_group": "P2/m", "defect": "vanadium (V, which isn't a vacancy) on a site of Ga", "symbol": "V_Ga", "level": "(+1/0)", "series": ["Capture at the levels of V_Ga in crystalline InGaZnO₄, with Ga and Zn ordered in rows", "Capture at the (+1/0) level of V_Ga in crystalline InGaZnO₄, with Ga and Zn ordered in rows, alone and with a neighbouring defect", "Capture at the (+1/0) level of defects on a site of Ga in crystalline InGaZnO₄, with Ga and Zn ordered in rows", "Capture at the (+1/0) level of V on a cation's site, in several hosts"], "method": "Every value is calculated by DFT, and not measured, in our plane-wave PAW DFT code. Each is under its method's name: the screened hybrid HSE06; DD-r²SCAN, which is r²SCAN with a share of 1/ε∞ = 0.247 of unscreened exact exchange; the middle-range hybrid HISS; or plain r²SCAN, whose gap is too narrow. The cell has 168 sites, on r²SCAN's lattice, with one mean-value k-point and smooth cutoffs centred on 510 eV (HSE06 and HISS) and 540 eV (DD-r²SCAN and r²SCAN). Each charge's start came from a search of many sites, shapes and spins in r²SCAN and HSE06. HSE06 relaxed those starts. To find two states that a downhill path joins, one charge's structure is then given the other charge and relaxed. Each method relaxed both states at those spins, and followed each along the line through the minima, with closed shells kept unpolarised. Lower electronic states were searched for at both minima's structures, and not at the other points. The points take a looser SCF tolerance than the default, which moved a test's energy by under 0.2 meV. Where the carrier leaves its orbital on the defect, the difference of the two curves is extended as a straight line. Levels have Kumagai and Oba's correction (Phys. Rev. B 89, 195205), and count from that method's own band edges. The ions beyond the cell are added, as a second vibration that a point charge displaces, to the relaxation energies, Huang–Rhys factors, light, barriers and cross-sections. Cross-sections follow Alkauskas, Yan and Van de Walle (Phys. Rev. B 90, 075202), on each method's anharmonic curves. All take HSE06's electron–phonon coupling with the bands within 26 meV of the edge, uncorrected for the cell's charge, and a point charge's Sommerfeld factor at HSE06's harmonic mean mass. That analysis is by our own code. There is no spin–orbit coupling, dispersion term, vibrational entropy or narrowing of the gap by vibrations.", "lab_check": {"result": "This kind missed most of the marks that were set before it was compared with measurements. Only its levels passed. The figures are HSE06's, mostly for Si, Ge and GaN, and no gate oxide or silicon nitride was checked.", "levels": "Passed in HSE06 and DD-r²SCAN, and missed in the other two. 55 of 57 were found, and missed by 0.13 eV on average (10% of the gap), and by up to 0.67. DD-r²SCAN's missed by 0.13, HISS's by 0.18 and r²SCAN's by 0.28. Differences within a host missed by 0.14 eV, which is 90% of their mean size, though those over 0.2 eV had the right sign in 93% of pairs. The only three in oxides (Ga₂O₃ and ZnO) were all about 0.4 eV too shallow (34 to 71% of their depth). HSE06's gaps of GaN and AlN are 8% too narrow, and the other hybrids' 5 to 16% too wide. Oxides' gaps may be further off.", "relaxation_energies": "Missed. 20 were too large by 0.17 eV on average (53% of the measured mean), as an offset and not a factor, and the other hybrids' were larger still. In GaN about 0.07 eV of that comes from how the measured ones are defined. Changes within a host were good to 28%, and those over 0.1 eV had the right sign in 96% of pairs. Ten phonon energies were 37% too low, largely as they leave out the ions beyond the cell.", "light": "Missed. All 16 energies were too low, by 0.45 eV on average (17%; DD-r²SCAN's missed by 12% and HISS's by 11%) and by up to 1.3 in ZnO, though changes over 0.2 eV within a host all had the right sign. Ten widths in GaN were within 11% on average, but their order was unreliable.", "cross_sections": "Missed badly. 30 of 44 got a value. The 16 that release under three times their relaxation energy were off by a median factor of 10, and by up to 10⁵. The other 14 were off by a median factor of about 6,000, and by up to 10¹⁰ or more, nearly all too low, as were all 7 at attractive centres.", "barriers": "Missed. The cross-sections' own had a value for only 11, which missed by 0.02 eV on average, or as much as their size. Of the 16 classical barriers on the curves, 8 were under 0.1 eV, and the rest were 0.12 to 2.3 eV. So a high barrier or a small cross-section here doesn't show that the real capture is slow."}, "known_error": "A random sample, of 69 levels of 25 defects, was repeated in HSE06 in a cell about twice as large, at one k-point. In gaps over 2 eV the levels moved by 0.3% of the gap on average, the relaxation energies by 1.5% of their mean and the barriers by 5% of theirs. In narrower gaps those were 1.3%, 7% and 27%, the last mostly in a few cases. Cross-sections typically moved under twofold, but at worst by over 10⁵ (in Ge). By the later, fuller set of those repeats, about one in nine distances between the minima, and one in seven Huang–Rhys factors, moved by 10% or more. Searching 26 crossings in all coordinates changed their barriers by about 20% of their mean, and lowered 5 by over 0.1 eV. In a small cell, VASP's HSE06 repeated 172 sums of the two relaxation energies to 0.3% of their mean in the wider gaps, and to 0.5% in the narrower. In one more it ended in another electronic state, and was 55% higher. A barrier that rests on an extended curve is rough. Searching 47 defects again, with three times the random moves, found a state that was over 0.1 eV lower at 5 of their 154 stable charges (3%), all in oxides.", "definitions": "Q is the mass-weighted distance along the straight line from the higher charge's minimum (x = 0) to the lower's (x = 1). A charge's relaxation energy is its energy at the other's structure above its own minimum. Its phonon energy is from the cell's curvature along Q about that minimum, and its Huang–Rhys factor counts the phonons in its relaxation. A barrier on the curves is the least classical energy at which the two states meet, with the carrier at its band's edge. Tunnelling or a crossing off the line can make a real activation energy far lower, and a repulsive centre's field adds to it. Marcus's is (released − λ)²/4λ, for the mean relaxation energy λ, where the two are within twofold. A capture is inverted if it releases more than the final charge's relaxation energy. Light's energies are vertical ones, between the level and that band's edge. They're given where they lie in the gap and both charges keep the carrier on the defect, and don't show that it glows. A width is at half height, for a Gaussian. It takes one vibration along the line for all those in the cell, and so is narrower than they would give wherever soft and stiff ones both take part. A cross-section is for direct capture by many phonons alone, into one final structure, and is the coefficient over √(3kT/m), with the density-of-states mass. It leaves out capture through excited or hydrogen-like states, other vibrations, Auger capture and light, so a real one can be far larger. The carrier is taken to be in its band, though many oxides trap holes by themselves. A host's atom between the sites, with an empty site beside it, has sometimes just swung aside by about 1 Å, with its bonds whole. A small v is a vacancy.", "notes_with_values_in_HSE06_unless_they_name_another_method": ["Some of these results are doubtful; see the notes after them."], "band_gap_eV": {"HSE06": 3.02, "DD-r²SCAN": 4.08, "HISS": 4.04, "r²SCAN": 1.79}, "level_above_valence_band_eV": {"HSE06": 2.53, "DD-r²SCAN": 2.82, "HISS": 2.68, "r²SCAN": 1.92}, "distance_between_the_minima_u½Å": {"HSE06": 3.06, "DD-r²SCAN": 3.08, "HISS": 2.99, "r²SCAN": 3.05}, "longest_move_of_an_atom_Å": {"HSE06": 0.3, "DD-r²SCAN": 0.3, "HISS": 0.3, "r²SCAN": 0.29}, "part_of_each_relaxation_energy_from_ions_beyond_the_cell_eV": 0.26, "states": [{"charge": 1, "net_spin_μB": 1, "structure_in_HSE06": "One V lies on a 5-fold site of Ga, with 5 O at 1.70 to 2.12 Å.", "relaxation_energy_eV": {"HSE06": 1.21, "DD-r²SCAN": 1.31, "HISS": 1.37, "r²SCAN": 1.03}, "phonon_energy_meV": {"HSE06": 33, "DD-r²SCAN": 34, "HISS": 36, "r²SCAN": 30}, "Huang_Rhys_factor": {"HSE06": 33.0, "DD-r²SCAN": 34.0, "HISS": 34.0, "r²SCAN": 29.0}}, {"charge": 0, "net_spin_μB": 2, "structure_in_HSE06": "One V lies on a 5-fold site of Ga, with 5 O at 1.89 to 2.14 Å.", "relaxation_is_a_rough_one_from_an_extended_curve_in": "r²SCAN", "relaxation_energy_eV": {"HSE06": 1.27, "DD-r²SCAN": 1.36, "HISS": 1.42, "r²SCAN": 0.86}, "phonon_energy_meV": {"HSE06": 31, "DD-r²SCAN": 32, "HISS": 33, "r²SCAN": 29}, "Huang_Rhys_factor": {"HSE06": 36.0, "DD-r²SCAN": 38.0, "HISS": 39.0, "r²SCAN": 25.0}}], "electron_capture": {"reaction": "V_Ga(+1) + e⁻ → V_Ga(0)", "centre": "attractive", "energy_released_eV": {"HSE06": 0.49, "DD-r²SCAN": 1.26, "HISS": 1.37, "r²SCAN": -0.13}, "barrier_rests_on_an_extended_curve_in": "r²SCAN", "barrier_on_the_curves_eV": {"DD-r²SCAN": 0.0, "HISS": 0.0}, "Marcus's_barrier_eV": {"HSE06": 0.11, "DD-r²SCAN": 0.0, "HISS": 0.0, "r²SCAN": 0.31}, "absorbed_light_that_frees_the_carrier_eV": {"HSE06": 1.7, "DD-r²SCAN": 2.57, "HISS": 2.74, "r²SCAN": 0.9}, "doubts_on_the_cross_section": "An attractive centre often captures much faster through its hydrogen-like states.", "direct_multiphonon_cross_section_at_300_K_cm²": {"HSE06": 2e-17, "r²SCAN": 4.4e-20}, "in_HSE06": {"coupling_eV_per_u½Å": 0.016, "coupling_taken_at": "V_Ga(+1)", "Sommerfeld_factor_at_300_K": 6.9, "coefficient_at_300_K_cm³_per_s": 4.7e-10, "cross_section_cm²": {"150 K": 3.5e-18, "450 K": 4.4e-17}, "its_activation_energy_near_300_K_eV": 0.06}}, "hole_capture": {"reaction": "V_Ga(0) + h⁺ → V_Ga(+1)", "centre": "neutral", "energy_released_eV": {"HSE06": 2.53, "DD-r²SCAN": 2.82, "HISS": 2.68, "r²SCAN": 1.92}, "barrier_rests_on_an_extended_curve_in": "HSE06, DD-r²SCAN and HISS", "Marcus's_barrier_eV": {"HSE06": 0.33, "DD-r²SCAN": 0.41, "HISS": 0.3, "r²SCAN": 0.25}, "emitted_light_eV": {"HSE06": 1.32, "DD-r²SCAN": 1.51, "HISS": 1.31, "r²SCAN": 0.89}, "its_width_at_0_K_eV": {"r²SCAN": 0.42}, "doubts_on_the_cross_section": "The coupling along the line is very weak, as it is where symmetry forbids it, so other vibrations, or a band just past the edge, may carry the capture.", "direct_multiphonon_cross_section_at_300_K_cm²": {"HSE06": 2.4e-20, "DD-r²SCAN": 1.9e-21, "HISS": 4e-20, "r²SCAN": 6.7e-20}, "its_range_among_the_hybrids_in_decades": 1.3, "in_HSE06": {"coupling_eV_per_u½Å": 0.0013, "coupling_taken_at": "V_Ga(+1)", "Sommerfeld_factor_at_300_K": 1.0, "coefficient_at_300_K_cm³_per_s": 2e-13, "cross_section_cm²": {"150 K": 4.4e-21, "450 K": 1e-19}, "its_activation_energy_near_300_K_eV": 0.09}}, "agreement_between_methods": {"the_level_lies": {"in the gap's upper half": "HSE06, DD-r²SCAN and HISS", "outside the gap": "r²SCAN"}, "the_lower_barrier_on_the_curves_is": {"the electron's": "HSE06, DD-r²SCAN and HISS", "neither, within 0.05 eV or both too high": "r²SCAN"}, "the_electron's_capture_is": {"not inverted": "HSE06, DD-r²SCAN, HISS and r²SCAN"}, "the_hole's_capture_is": {"inverted": "HSE06, DD-r²SCAN, HISS and r²SCAN"}, "range_of_λ_among_the_hybrids_as_percent_of_its_mean": 11}, "atoms_in_HSE06": {"orbital_that_takes_the_carrier": "By Löwdin's projections at x = 0.5 and one k-point, which can make like atoms differ, it has 79% on V1 (mostly d) and 8% on O1 (mostly p), and 0% on the half of the atoms that is furthest from the defect.", "bonds_and_near_distances_that_change_most_Å_from_+1_to_0": ["Ga1–O1 2.607 → 2.153", "O1–V1 1.703 → 1.888", "Zn2–O2 2.444 → 2.327", "Zn1–O3 2.435 → 2.326", "Ga1–O6 1.852 → 1.937", "O2–V1 1.857 → 1.931"], "columns": "atom | place at x = 0, in Å from the defect's middle | move to x = 1, in Å | moments at x = 0 and 1, in μB | Bader charges likewise", "nearest_atoms": ["V1 | 0.00 0.00 0.00 | -0.05 -0.03 -0.04 | 0.93 1.80 | 2.21 1.95", "O1 | 1.47 0.85 -0.06 | 0.09 0.05 -0.28 | -0.04 0.02 | -1.16 -1.31", "O2 | -0.01 -1.85 -0.17 | 0.00 -0.10 -0.07 | 0.02 0.03 | -1.28 -1.33", "O3 | -1.60 0.92 -0.18 | -0.09 0.05 -0.07 | 0.03 0.03 | -1.28 -1.33", "O4 | -0.10 -0.06 1.92 | 0.04 0.02 0.03 | 0.02 0.03 | -1.29 -1.33", "O5 | 0.02 0.01 -2.12 | -0.05 -0.03 -0.07 | 0.01 0.01 | -1.32 -1.34", "Ga1 | 1.57 0.91 -2.67 | 0.01 0.00 0.17 | 0.00 0.01 | 1.97 1.99", "Zn1 | -1.72 0.90 -2.61 | -0.01 0.01 0.04 | 0.00 0.01 | 1.35 1.36", "Zn2 | -0.09 -1.94 -2.61 | 0.00 -0.02 0.04 | 0.00 0.01 | 1.35 1.35", "O6 | 1.57 0.91 -4.52 | 0.01 0.01 0.09 | 0.00 0.00 | -1.34 -1.33"]}, "curves_in_HSE06": {"columns": "x | Q in u½Å | the cell's energy in eV above its own minimum, of V_Ga(+1) | of V_Ga(0). Brackets mark a point that the curve leaves out, as one charge's electrons are changing their state there or before it, and a dash one that wasn't obtained.", "points": ["-1.37 | -4.18 | 2.601 | –", "-1.02 | -3.11 | 1.408 | –", "-0.68 | -2.08 | 0.613 | –", "-0.35 | -1.07 | 0.155 | (1.204)", "0.00 | 0.00 | 0.000 | 1.009", "0.25 | 0.76 | 0.073 | 0.570", "0.50 | 1.53 | 0.282 | 0.254", "0.75 | 2.29 | (0.603) | 0.065", "1.00 | 3.06 | (0.954) | 0.000", "1.37 | 4.19 | (1.706) | 0.159", "1.71 | 5.21 | (2.712) | 0.653", "1.99 | 6.07 | (3.933) | 1.474", "2.23 | 6.82 | (5.278) | 2.690"]}, "host_crystal": {"primitive_cell_Å": ["6.6346 0.0248 0.0275", "-1.6479 2.8543 0.0000", "1.6985 0.9806 8.6074"], "supercell_matrix": [[-2, -3, 1], [0, 3, -1], [-1, -3, -1]], "nearest_image_Å": 13.2, "means_over_directions_in_r²SCAN": {"optical_permittivity": 4.05, "static_permittivity": 11.9, "mean_longitudinal_optical_phonon_meV": 70}, "masses_of_one_band_and_valley_in_HSE06": {"electron": {"density_of_states": 0.25, "harmonic_mean": 0.25}, "hole": {"density_of_states": 2.1, "harmonic_mean": 1.7}}}, "notes_on_the_results": {"notes_with_values_in_HSE06_unless_they_name_another_method": ["In HSE06, DD-r²SCAN, HISS and r²SCAN the carrier changes its orbital on the defect between the minima. The curves keep to one orbital, so barriers beyond that change are less sure.", "In r²SCAN the level lies outside the gap, so one of the two charges would give up its carrier to a band."]}, "run_times": ["HSE06 relaxation and search for lower electronic states in our DFT code, 3 runs (168 atoms): 36 to 41 s each on one H200.", "HSE06 in our DFT code: both charges' relaxations, the points of both curves, and the searches for lower electronic states (168 atoms): 337 s on one H200.", "HSE06 relaxation of the perfect supercell, and band edges in the primitive cell, in our DFT code (168 atoms): 20 s on one H200.", "HSE06 electron–phonon couplings with the band edges in our DFT code (168 atoms): 188 s on one H200.", "DD-r²SCAN in our DFT code: both charges' relaxations, the points of both curves, and the searches for lower electronic states (168 atoms): 460 s on one H200.", "DD-r²SCAN relaxation of the perfect supercell, and band edges in the primitive cell, in our DFT code (168 atoms): 27 s on one H200.", "HISS in our DFT code: both charges' relaxations, the points of both curves, and the searches for lower electronic states (168 atoms): 438 s on one H100.", "HISS relaxation of the perfect supercell, and band edges in the primitive cell, in our DFT code (168 atoms): 41 s on one H200.", "r²SCAN in our DFT code: both charges' relaxations, the points of both curves, and the searches for lower electronic states (168 atoms): 1,265 s on 32 vCPUs (AMD EPYC).", "r²SCAN relaxation of the perfect supercell, and band edges in the primitive cell, in our DFT code (168 atoms): 18 s on 32 vCPUs (AMD EPYC)."]}